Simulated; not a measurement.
{"formula": "SrMg2P2", "space_group": "P-3m1", "property": "elastic stiffness", "method": {"name": "r²SCAN, from the stresses under strains of about 1% with the atoms relaxed, at 0 K", "program": "dft", "known_error": "In our tests of r²SCAN on semiconductors and insulators without moments, the bulk modulus was typically 6% from the measured one (167 crystals), and the shear modulus 4%, mostly too high (57)."}, "notes": ["The constants are the independent ones, in Voigt's notation, with x along a and y in the plane of a and b.", "The first three moduli are a polycrystal's, as Hill's means of Reuss's and Voigt's bounds, and they give the sound speeds and the Debye temperature. The hydrostatic bulk modulus is a single crystal's, in the limit of zero pressure. The minimum conductivity is Cahill's estimate of what vibrations alone would carry in the same solid fully disordered, at high temperature, and isn't the crystal's.", "An elastically stable crystal can still have unstable vibrations.", "The remaining notes are on the crystal's structure and ground state.", "The gap in r²SCAN is typically 20 to 30% too narrow, by our tests."], "structure": {"cell": {"a": 4.298, "c": 7.257}, "sites": [["Sr", "1a", 0, 0, 0], ["Mg", "2d", "1/3", "2/3", 0.3713], ["P", "2d", "1/3", "2/3", 0.7344]], "relaxed_in": "r²SCAN", "starting_structure": "a calculated one, made by putting other elements into a structure from the Materials Project or the Crystallography Open Database and relaxing it with the learned potential PET-OMat"}, "values": {"bulk_modulus_GPa": 58.3, "shear_modulus_GPa": 44.8, "young_modulus_GPa": 107, "poisson_ratio": 0.19, "elastically_stable": true, "elastic_constants_GPa": {"C11": 118, "C12": 33.9, "C13": 28.3, "C33": 108, "C44": 49.0, "C14": 3.0}, "density_g_per_cm3": 2.83, "hydrostatic_bulk_modulus_GPa": 58.2, "bulk_modulus_bounds_GPa": [58.2, 58.4], "shear_modulus_bounds_GPa": [44.6, 45.0], "universal_anisotropy_index": 0.05, "bulk_over_shear_modulus": 1.3, "young_moduli_along_x_y_z_GPa": [104, 104, 97.7], "linear_compressibilities_along_x_y_z_per_TPa": [5.38, 5.38, 6.43], "longitudinal_sound_speed_km_per_s": 6.45, "transverse_sound_speed_km_per_s": 3.97, "mean_sound_speed_km_per_s": 4.38, "debye_temperature_K": 458, "minimum_lattice_thermal_conductivity_W_per_m_K": 0.98}, "ground_state": {"method": "r²SCAN", "program": "dft", "energy_above_hull_meV_per_atom": 0, "magnetic_order": "none"}, "run_times": {"this_property": ["r²SCAN relaxation in a fixed cell for the elastic constants, 4 runs (5 atoms, 196 k-points, 3 steps): 12 to 15 s each on 4 vCPUs (AMD EPYC), summing to 53 s."]}}